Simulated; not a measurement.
{"material": "amorphous SiO₂/largely crystalline HfO₂ with an oxide layer of 75% Al and 25% Ge", "family": "dipole layers between amorphous silica and largely crystalline hafnia", "design": {"dopant": "Ge", "codopant": "Al", "share": 75}, "added_cations_1e14_per_cm2": {"Al": 5.44, "Ge": 1.81}, "method": "Learned potentials made this structure. NEP89 quenched the two films, and PET-MAD relaxed them, and then, with every mass set to 25 u, melted the middle of the stack at 5000 K, held it at 3200 K for 4.5 ps, cooled it to 1400 K in 9 ps and then to 100 K, and relaxed it. r²SCAN at 500 eV (PAW, Γ point, dipole correction) then relaxed it for up to 12 steps, towards 0.12 eV/Å. Atoms tagged 0 stayed where the potentials put them, and those tagged 2 moved as one body. The undoped stacks' and crystalline oxides' values were calculated beforehand in the DFT code, with the same PAW files. A threshold shift is the vacuum step of a blank, which is the same stack with a layer of HfO₂, less this stack's.", "check_against_measurements": "This method missed its check: for six elements, differences between mean shifts were 0.32 V off, where 0.25 was allowed and predicting no change gives 0.44. That supports a large change's direction, and not its size. The other quantities are unchecked. Measured with Al alone, in other stacks: +40 mV for each 10¹⁴/cm² (Suarez-Segovia et al., IEEE Electron Device Letters), and +0.12 V for 0.56 nm of its oxide (Zheng et al., IEEE Transactions on Electron Devices, 2022). No measured shift was compared for Ge.", "limits": "There is no silicon channel, gate metal or fixed charge, and the layer was put at the interface by hand. The potentials have no explicit long-range electrostatics. PET-MAD's energies favour large dipoles more than r²SCAN's do, so it probably exaggerates differences between layers. The slab's free faces can set its gap. The melt's height is fixed by an assumed volume for each oxide, which the added thickness mostly repeats.", "note": "This is one small glass. Its step scatters from glass to glass by 0.6 to 1.2 V, depending on the layer, so only the mean of many is a prediction. A state's shares are as the DFT code divides it among the atoms, and another division would give other shares.", "zero_of_the_shifts": "The blank only adds HfO₂ to HfO₂, which should shift nothing, yet its vacuum step lies 0.26 ± 0.05 V from that of the stack with no layer, for an unknown cause. So the zero of these shifts is unsure by about that much, and those from the blank were mostly more negative than the measured ones.", "threshold_shift_of_all_cells_V": {"mean": 0.224, "standard_error": 0.083, "cells": 125, "mean_from_the_stack_with_no_layer": 0.476}, "r2SCAN": {"vacuum_step_hafnia_less_silica_eV": -2.31, "slab_gap_eV": 3.92, "highest_filled_state_shares": {"O": 0.93, "Si": 0.0, "Hf": 0.0, "Al": 0.06, "Ge": 0.0}, "lowest_empty_state_shares": {"O": 0.41, "Si": 0.0, "Hf": 0.58, "Al": 0.01, "Ge": 0.0}, "threshold_shift_V": 1.562, "largest_force_left_eV_per_angstrom": 0.644, "dopants": {"Al": {"effective_coordination_number": 3.88, "oxygen_bond_angstrom": 1.763, "share_of_its_oxygens_on_Si": 0.21, "share_of_its_oxygens_on_Hf": 0.63}, "Ge": {"effective_coordination_number": 3.97, "oxygen_bond_angstrom": 1.739, "share_of_its_oxygens_on_Si": 0.62, "share_of_its_oxygens_on_Hf": 0.25}}, "Si_O_Si_bridges": 42, "oxygens_on_one_Si": 12, "O_O_bonds": 0}, "structure_from_the_learned_potentials": {"cell_angstrom": [10.5, 10.5, 29.0], "elements": "O Si Si O Si Si O O O O O O O O Si Si O Si O O Si O Si O O O O O O O O O Si Si Si Si O Si O O O O O O O O O Si Si Si O O Si O Si Si Si O O Si O Si O O O O O O O O Si O O O O Hf O Hf Hf O O Hf O O Hf O O O O O O O O O Hf O O O O Hf Hf O Hf Hf Hf O O Hf O Hf O O Hf Hf Hf O Hf O Hf Hf O Hf O O O O O O O O O O O O Hf O O Hf O O Hf Hf O O O Al O O O O Al Al Al O O O Ge O O Al Ge Al O O O", "tags": "001111010100100111101010100001111000001110011111100001000101111000001001212112212111211222221112121212211222212222211212111111122121111222211212111111111111111111111", "positions_angstrom": [[3.792, 8.636, 7.855], [7.759, 6.128, 6.122], [9.684, 1.086, 9.605], [5.055, 9.721, 12.398], [0.043, 8.713, 9.13], [0.72, 8.962, 11.925], [2.529, 9.743, 5.926], [3.993, 5.282, 10.039], [0.84, 8.974, 7.729], [9.676, 7.339, 9.191], [9.82, 1.981, 8.258], [0.315, 0.647, 6.238], [1.097, 8.675, 10.368], [5.934, 2.507, 5.832], [5.158, 8.145, 8.596], [5.479, 0.533, 13.269], [7.964, 3.452, 12.004], [3.217, 1.061, 9.309], [4.271, 1.556, 12.932], [5.305, 6.587, 8.214], [9.831, 3.218, 16.338], [7.894, 6.068, 7.733], [4.735, 5.305, 11.496], [7.062, 10.428, 5.786], [6.469, 3.025, 9.885], [6.581, 5.103, 5.674], [7.075, 1.338, 7.984], [5.059, 8.904, 5.549], [7.426, 7.683, 5.713], [5.232, 8.357, 10.175], [1.261, 7.823, 12.931], [6.049, 0.401, 10.349], [7.363, 4.158, 10.676], [0.003, 4.905, 6.261], [1.467, 10.311, 7.011], [2.9, 5.617, 6.055], [6.392, 8.9, 7.854], [5.436, 4.038, 6.139], [4.161, 3.955, 12.193], [4.504, 6.466, 12.55], [8.446, 1.364, 10.619], [0.161, 3.307, 6.108], [8.515, 2.015, 5.935], [6.33, 5.297, 11.137], [8.397, 2.496, 16.208], [0.502, 1.481, 10.467], [3.137, 2.236, 10.449], [8.201, 1.858, 12.171], [6.09, 1.583, 9.229], [7.073, 1.446, 6.365], [10.377, 5.223, 7.86], [4.625, 1.343, 8.563], [3.629, 8.592, 6.219], [8.603, 4.88, 9.881], [6.535, 8.962, 6.215], [9.963, 1.967, 6.638], [4.356, 5.309, 8.479], [1.869, 2.608, 12.697], [9.2, 5.596, 5.54], [3.371, 2.576, 12.042], [3.467, 10.234, 10.228], [4.927, 9.812, 10.81], [9.584, 10.018, 9.226], [1.372, 5.433, 5.587], [4.016, 4.548, 5.468], [2.956, 5.472, 7.68], [5.168, 4.098, 7.754], [2.117, 0.875, 8.084], [9.602, 1.627, 12.982], [3.246, 7.139, 5.647], [9.157, 5.873, 8.713], [6.926, 1.195, 12.92], [4.282, 7.447, 23.532], [2.546, 3.809, 18.115], [0.785, 10.261, 23.487], [5.833, 10.418, 19.268], [7.371, 9.084, 16.544], [0.784, 3.641, 21.997], [4.285, 8.893, 22.01], [9.476, 4.016, 17.83], [6.036, 5.056, 21.516], [2.643, 5.392, 19.443], [7.874, 6.481, 19.493], [5.345, 7.623, 15.218], [4.283, 3.64, 21.999], [2.616, 9.414, 14.895], [3.5, 1.578, 16.771], [6.036, 10.306, 21.526], [0.783, 5.007, 23.472], [7.782, 10.26, 23.487], [7.786, 5.008, 23.472], [2.534, 5.055, 21.516], [7.755, 3.962, 19.837], [0.912, 1.231, 19.275], [2.494, 10.482, 19.45], [7.781, 2.203, 23.528], [5.971, 4.103, 17.845], [7.781, 7.448, 23.531], [5.848, 6.905, 17.902], [6.033, 6.303, 23.102], [8.034, 7.911, 17.905], [4.282, 2.201, 23.53], [0.784, 8.894, 22.012], [9.606, 6.223, 15.514], [7.634, 2.813, 18.026], [2.534, 2.526, 21.715], [9.534, 7.78, 21.721], [7.784, 8.894, 22.011], [9.532, 10.307, 21.53], [6.094, 5.384, 19.459], [6.033, 7.78, 21.719], [2.533, 10.307, 21.528], [9.533, 6.301, 23.102], [9.532, 1.059, 23.111], [2.533, 6.302, 23.102], [9.718, 9.18, 17.961], [9.59, 5.326, 19.389], [0.784, 2.203, 23.527], [9.669, 10.48, 19.437], [6.033, 1.055, 23.109], [2.268, 9.595, 17.674], [0.948, 7.918, 18.014], [2.768, 6.459, 14.796], [4.23, 9.095, 19.897], [0.698, 3.888, 19.857], [4.367, 3.933, 19.888], [8.472, 1.421, 19.12], [9.533, 2.528, 21.717], [4.288, 10.259, 23.484], [4.368, 6.455, 19.835], [4.285, 5.006, 23.472], [0.861, 6.43, 19.531], [0.903, 9.127, 19.888], [4.1, 1.214, 19.496], [3.742, 10.245, 16.238], [9.534, 5.055, 21.515], [6.032, 2.527, 21.716], [7.782, 3.642, 21.998], [2.534, 7.781, 21.72], [2.822, 7.017, 18.015], [4.366, 2.759, 18.123], [2.534, 1.058, 23.11], [7.613, 9.306, 19.62], [0.784, 7.447, 23.531], [9.609, 9.007, 11.946], [8.6, 8.181, 13.016], [7.315, 8.998, 13.647], [0.545, 2.321, 16.839], [9.139, 6.754, 13.748], [0.614, 7.658, 15.838], [6.438, 9.004, 15.09], [4.407, 6.299, 14.281], [1.05, 2.832, 18.435], [9.773, 6.68, 17.697], [5.191, 5.092, 15.27], [7.776, 6.365, 16.308], [0.672, 1.443, 12.217], [6.083, 1.481, 18.028], [1.323, 10.359, 12.502], [6.029, 6.246, 16.204], [1.879, 7.883, 14.565], [4.366, 7.78, 18.551], [4.946, 9.396, 17.672], [10.149, 4.364, 15.271], [5.383, 0.007, 14.845]]}, "structure_after_r2SCAN": {"cell_angstrom": [10.5, 10.5, 29.0], "elements": "O Si Si O Si Si O O O O O O O O Si Si O Si O O Si O Si O O O O O O O O O Si Si Si Si O Si O O O O O O O O O Si Si Si O O Si O Si Si Si O O Si O Si O O O O O O O O Si O O O O Hf O Hf Hf O O Hf O O Hf O O O O O O O O O Hf O O O O Hf Hf O Hf Hf Hf O O Hf O Hf O O Hf Hf Hf O Hf O Hf Hf O Hf O O O O O O O O O O O O Hf O O Hf O O Hf Hf O O O Al O O O O Al Al Al O O O Ge O O Al Ge Al O O O", "tags": "001111010100100111101010100001111000001110011111100001000101111000001001212112212111211222221112121212211222212222211212111111122121111222211212111111111111111111111", "positions_angstrom": [[3.792, 8.636, 7.855], [7.759, 6.128, 6.122], [9.677, 1.08, 9.598], [5.201, 9.708, 12.42], [-0.004, 8.725, 9.099], [0.638, 8.938, 11.914], [2.529, 9.743, 5.926], [3.975, 5.261, 10.029], [0.84, 8.974, 7.729], [9.658, 7.343, 9.184], [9.82, 1.981, 8.258], [0.315, 0.647, 6.238], [1.02, 8.731, 10.356], [5.934, 2.507, 5.832], [5.158, 8.145, 8.596], [5.523, 0.545, 13.302], [7.93, 3.459, 12.024], [3.22, 1.054, 9.314], [4.315, 1.541, 12.895], [5.305, 6.587, 8.214], [9.788, 3.021, 16.123], [7.894, 6.068, 7.733], [4.73, 5.305, 11.467], [7.062, 10.428, 5.786], [6.472, 3.026, 9.882], [6.581, 5.103, 5.674], [7.075, 1.338, 7.984], [5.059, 8.904, 5.549], [7.426, 7.683, 5.713], [5.242, 8.373, 10.174], [1.184, 7.686, 12.788], [6.069, 0.42, 10.356], [7.364, 4.159, 10.673], [0.003, 4.905, 6.261], [1.467, 10.311, 7.011], [2.9, 5.617, 6.055], [6.392, 8.9, 7.854], [5.436, 4.038, 6.139], [4.149, 3.973, 12.203], [4.499, 6.537, 12.44], [8.468, 1.38, 10.642], [0.161, 3.307, 6.108], [8.515, 2.015, 5.935], [6.322, 5.29, 11.125], [8.441, 2.142, 16.022], [0.52, 1.412, 10.456], [3.14, 2.249, 10.44], [8.227, 1.877, 12.19], [6.09, 1.591, 9.223], [7.073, 1.446, 6.365], [10.377, 5.223, 7.86], [4.625, 1.343, 8.563], [3.629, 8.592, 6.219], [8.607, 4.873, 9.882], [6.535, 8.962, 6.215], [9.963, 1.967, 6.638], [4.356, 5.309, 8.479], [1.896, 2.544, 12.703], [9.2, 5.596, 5.54], [3.387, 2.575, 12.028], [3.489, 10.256, 10.284], [4.964, 9.822, 10.825], [9.524, 10.022, 9.188], [1.372, 5.433, 5.587], [4.016, 4.548, 5.468], [2.956, 5.472, 7.68], [5.168, 4.098, 7.754], [2.117, 0.875, 8.084], [9.642, 1.676, 12.984], [3.246, 7.139, 5.647], [9.157, 5.873, 8.713], [6.984, 1.182, 12.986], [4.414, 7.13, 23.341], [2.72, 3.597, 17.897], [0.916, 9.945, 23.296], [6.069, 10.048, 18.865], [7.084, 9.175, 17.094], [0.916, 3.325, 21.806], [4.416, 8.576, 21.819], [9.337, 3.811, 17.557], [6.168, 4.74, 21.325], [2.689, 5.109, 19.265], [7.96, 6.149, 19.338], [5.378, 7.738, 15.19], [4.415, 3.324, 21.808], [2.499, 9.276, 14.692], [3.076, 1.134, 17.251], [6.168, 9.99, 21.335], [0.915, 4.69, 23.281], [7.913, 9.944, 23.296], [7.918, 4.691, 23.281], [2.666, 4.738, 21.325], [7.869, 3.623, 19.654], [1.041, 0.918, 19.061], [2.722, 10.19, 19.145], [7.913, 1.886, 23.337], [6.037, 3.797, 17.71], [7.913, 7.131, 23.34], [5.915, 6.71, 17.792], [6.165, 5.986, 22.911], [8.127, 7.654, 17.94], [4.414, 1.884, 23.339], [0.916, 8.578, 21.822], [9.578, 6.078, 15.341], [7.668, 2.468, 17.839], [2.666, 2.21, 21.524], [9.666, 7.464, 21.53], [7.915, 8.577, 21.82], [9.664, 9.99, 21.34], [6.176, 5.083, 19.291], [6.165, 7.463, 21.528], [2.665, 9.991, 21.337], [9.665, 5.985, 22.911], [9.664, 0.743, 22.92], [2.665, 5.986, 22.911], [9.756, 8.9, 17.826], [9.683, 4.961, 19.194], [0.915, 1.886, 23.336], [9.836, 10.238, 19.284], [6.165, 0.739, 22.918], [2.12, 9.262, 17.415], [0.978, 7.62, 17.899], [2.878, 6.41, 14.722], [4.415, 8.759, 19.713], [0.802, 3.54, 19.554], [4.473, 3.617, 19.746], [8.369, 0.968, 18.933], [9.664, 2.211, 21.526], [4.419, 9.942, 23.293], [4.438, 6.114, 19.654], [4.416, 4.69, 23.282], [0.913, 6.111, 19.404], [1.052, 8.84, 19.692], [4.38, 0.859, 19.459], [3.532, 10.071, 16.095], [9.666, 4.738, 21.324], [6.164, 2.211, 21.525], [7.914, 3.326, 21.807], [2.666, 7.464, 21.529], [2.857, 6.734, 17.877], [4.458, 2.426, 18.136], [2.665, 0.741, 22.919], [7.775, 8.902, 19.63], [0.915, 7.131, 23.34], [9.526, 9.048, 12.016], [8.614, 8.302, 13.219], [7.656, 9.172, 14.248], [0.577, 2.227, 16.597], [9.042, 6.714, 13.631], [0.609, 7.404, 15.671], [6.444, 9.156, 15.429], [4.5, 6.386, 14.158], [1.324, 2.463, 18.139], [9.813, 6.368, 17.562], [5.412, 5.183, 15.02], [7.822, 6.616, 16.126], [0.686, 1.4, 12.2], [6.055, 1.195, 17.65], [1.273, 10.302, 12.538], [6.109, 6.32, 16.044], [1.834, 7.703, 14.394], [4.387, 7.48, 18.419], [4.644, 9.17, 17.483], [10.004, 4.186, 15.046], [5.326, 0.053, 14.899]]}, "run_times": ["melt and quench of 2 cells with the learned potential PET-MAD, 64 runs (165 atoms): 2,256 to 6,742 s each on 4 vCPUs (AMD EPYC, Intel Xeon).", "r²SCAN relaxation, 128 runs (165 atoms): 96 to 715 s each on 16 vCPUs (AMD EPYC, Intel Xeon).", "HSE06 single point, 4 runs (165 atoms): 383 to 537 s each on 16 vCPUs (AMD EPYC)."]}